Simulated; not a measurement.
{"formula": "CaBr2·6H2O", "space_group": "P321", "property": "point defect", "of": {"defect": "Li on Ca's site"}, "method": {"name": "r²SCAN+rVV10 supercell at one k-point, searched from several starting structures in PBEsol, corrected for its size, and set against HSE06's band edges", "program": "VASP 6.6.1, with our DFT code for the band edges and the permittivity, and pydefect 0.10.1 for the correction", "known_error": "Twenty-four acceptors' levels were 0.26 eV from measured ones on average, and mostly too deep; formation energies were 0.5 eV off for Schottky and Frenkel pairs, nearly all in halides, and a like calculation of neutral oxygen vacancies was 0.8 eV off."}, "notes": ["Charges from +1 to −1 were calculated, in a supercell of 126 atoms whose images lie 11.2 Å apart. There, at one mean-value k-point, away from Γ, VASP relaxed eleven defect structures with PBEsol, and then, with r²SCAN+rVV10, the best at each charge that the defect held. A relaxation stops, often at its first step in the second functional, once it is predicted to gain under 4 meV more in the first or 8 meV in the second, and that gain is counted. One that runs out of steps may have up to 50 meV left. The size correction (after Kumagai and Oba) uses a static permittivity of 5.4 to 9.3 by axis.", "Only the nearest neighbours are listed, so longer bonds may be left out.", "The remaining notes are on the crystal's structure and ground state.", "The gap in r²SCAN+rVV10 is typically 20 to 30% too narrow, by our tests."], "caution": "Some of these results are doubtful; see the notes after them.", "values": {"stable_charges": null, "transition_levels": null, "formation_energy_with_fermi_level_at_valence_band_top_eV": null, "formation_energy_with_fermi_level_in_mid_gap_eV": null}, "structure": {"cell": {"a": 8.053, "c": 3.903}, "sites": [["Ca", "1a", 0, 0, 0], ["O", "3e", 0.3015, 0, 0], ["O", "3f", 0.7952, 0, 0.5], ["H", "6g", 0.0968, 0.4229, 0.0984], ["H", "6g", 0.1097, 0.7759, 0.5286], ["Br", "2d", "1/3", "2/3", 0.4447]], "relaxed_in": "r²SCAN+rVV10", "starting_structure": "a measured one from the Crystallography Open Database"}, "ground_state": {"method": "r²SCAN+rVV10", "program": "our DFT code", "energy_above_hull_meV_per_atom": 0, "magnetic_order": "none"}, "notes_on_the_results": {"notes": ["The band edges are HSE06's, by our DFT code, 5.4 eV apart. Aligned by the mean electrostatic potential, HSE06's valence-band top lies 0.44 eV below r²SCAN+rVV10's, and its conduction-band bottom 0.38 eV above r²SCAN+rVV10's, whose gap is 4.54 eV with the supercell's settings. Unless it is said below, a deep level stays put while those edges move, so its depth changes by that edge's shift.", "The defect's levels aren't settled, since at a charge of +1 a run didn't finish or didn't settle.", "The study goes on without counting those runs of the defect, so none of the numbers below is settled. As the Fermi level rises through the gap, the defect's charge goes from 0 to −1. (0/−1) lies 1.62 eV above the valence-band top and 3.75 eV below the conduction-band bottom: its hole traps itself on a pair of Br that were 3.81 Å apart. That comes from the closed shell's own orbital, counted from the band edge, which avoids the self-interaction that spreads such a carrier. This level moves with that edge, so HSE06's shift is no part of its depth.", "At a charge of −1, it has 6 O at 2.14 to 2.18 Å, where Ca had 9 O at 2.43 to 2.56 Å (of which 3 O are now 3.67 Å away), and lies 0.8 Å off the site, and 6 H atoms have moved 0.6 to 0.8 Å towards the defect's site. At a charge of 0 the defect has the trapped hole. It is shared by two Br, which close from 3.81 to 2.92 Å and hold 49% and 46% of its orbital.", "Formation energy, not settled: 0.33 eV with the Fermi level in mid-gap (1.39 eV at the valence-band top and −2.36 eV at the conduction-band bottom), under the conditions of growth that favour the defect most, with chemical potentials, counted from the elements at 0 K, of −2.67 eV for Li and −5.43 eV for Ca, in equilibrium with Br₂ gas at 1000 K and 1 bar, solid H₂O from the Materials Project and solid LiBr·2H₂O (structure by analogy). Where the energy is below zero, the defect would form until it had moved the Fermi level.", "At a charge of 0 the defect can capture an electron from the conduction-band bottom, which frees 3.75 eV. Its luminescence isn't settled, since its levels aren't, so these numbers are only for information. The atoms then move, by 8.0 amu^½ Å in mass-weighted distance, and give 1.60 eV to phonons, so the emission peaks at 2.15 eV. Of that relaxation, 0.39 eV is the correction for the cell's size, mostly for the ions' polarisation beyond it. The motion and its forces are only those within the cell. By the forces that set off that motion, the phonons' mean energy is 78 meV, and so the Huang–Rhys factor is 20. That makes the band 0.83 eV wide at half its height in the cold, and 0.87 eV at 300 K. The two states' parabolas cross 0.72 eV up, which is the classical barrier to capture without light. Any error in HSE06's gap passes into these energies.", "At a charge of +1 and −1 at least one starting structure didn't settle, or rearranged the whole cell, and is left out.", "The remaining notes are on the crystal's structure and ground state.", "Its volume ends 5% smaller than in the measured structure from which it began. The calculation leaves out thermal and zero-point expansion."]}, "run_times": {"this_property": ["Our DFT code, r²SCAN single point, 2 runs (21 atoms): 8 s (45 k-points) and 10 s (250 k-points) on 4 vCPUs (AMD EPYC).", "Our DFT code, r²SCAN single point with band energies (21 atoms, 45 k-points, bands at 71 k-points): 7 s on 16 vCPUs (AMD EPYC).", "Our DFT code, r²SCAN single point with band energies (21 atoms, 45 k-points, bands at 4 k-points): 9 s on 4 vCPUs (AMD EPYC).", "Our DFT code, HSE06 single point (21 atoms, 36 k-points): 20 s on 16 vCPUs (Intel Xeon).", "Our DFT code, r²SCAN single point with band energies (21 atoms, 128 k-points, bands at 4 k-points): 12 s on 4 vCPUs (AMD EPYC).", "Our DFT code, r²SCAN DFPT Γ-point phonons, permittivity and Born charges with their ground state (21 atoms, 45 k-points, further k-points of its own for the field's response): 29 s on 16 vCPUs (AMD EPYC).", "pydefect, finite-size charge corrections, 26 runs: 2 to 4 s each on 4 vCPUs, summing to 71 s.", "Its runs, timed or not, include those on the perfect crystal, and any on an element, but not those behind its hull of competing phases."]}}